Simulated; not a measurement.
{"material": "amorphous SiO₂/largely crystalline HfO₂ with an oxide layer of 50% Hg and 50% Yb", "family": "dipole layers between amorphous silica and largely crystalline hafnia", "design": {"dopant": "Yb", "codopant": "Hg", "share": 50}, "added_cations_1e14_per_cm2": {"Hg": 3.63, "Yb": 3.63}, "method": "Learned potentials made this structure. NEP89 quenched the two films, and PET-MAD relaxed them, and then, with every mass set to 25 u, melted the middle of the stack at 5000 K, held it at 3200 K for 4.5 ps, cooled it to 1400 K in 9 ps and then to 100 K, and relaxed it. r²SCAN in VASP at 420 eV (PAW, Γ point, dipole correction) then relaxed it for up to 12 steps, towards 0.12 eV/Å. Atoms tagged 0 stayed where the potentials put them, and those tagged 2 moved as one body. A threshold shift is the vacuum step of a blank, which is the same stack with a layer of HfO₂, less this stack's. The learned potential is poor for open 4f shells, so it melted Lu in place of Yb, and only the DFT relaxation tells the two apart. There Yb is trivalent, with its 4f electrons held in the core, so their levels are left out of the gap. Our DFT code has no PAW file of Eu, Gd or Yb with 4f in the core, so VASP calculated these cells. The undoped ones are our DFT code's.", "check_against_measurements": "This method missed its check: for six elements, differences between mean shifts were 0.32 V off, where 0.25 was allowed and predicting no change gives 0.44. That supports a large change's direction, and not its size. The other quantities are unchecked. No measured shift was compared for Hg. No measured shift was compared for Yb.", "limits": "There is no silicon channel, gate metal or fixed charge, and the layer was put at the interface by hand. The potentials have no explicit long-range electrostatics. PET-MAD's energies favour large dipoles more than r²SCAN's do, so it probably exaggerates differences between layers. The slab's free faces can set its gap. The melt's height is fixed by an assumed volume for each oxide, which the added thickness mostly repeats.", "note": "This is one small glass. Its step scatters from glass to glass by 0.6 to 1.2 V, depending on the layer, so only the mean of many is a prediction. A state's shares are of its weight inside VASP's PAW spheres, and another division would give other shares.", "zero_of_the_shifts": "The blank only adds HfO₂ to HfO₂, which should shift nothing, yet its vacuum step lies 0.26 ± 0.05 V from that of the stack with no layer, for an unknown cause. So the zero of these shifts is unsure by about that much, and those from the blank were mostly more negative than the measured ones.", "r2SCAN": {"vacuum_step_hafnia_less_silica_eV": 0.106, "slab_gap_eV": 0.259, "highest_filled_state_shares": {"O": 0.8, "Si": 0.0, "Hf": 0.03, "Hg": 0.13, "Yb": 0.04}, "lowest_empty_state_shares": {"O": 0.67, "Si": 0.0, "Hf": 0.04, "Hg": 0.25, "Yb": 0.03}, "threshold_shift_V": -1.699, "largest_force_left_eV_per_angstrom": 0.552, "dopants": {"Hg": {"effective_coordination_number": 2.22, "oxygen_bond_angstrom": 2.163, "share_of_its_oxygens_on_Si": 0.44, "share_of_its_oxygens_on_Hf": 0.56}, "Yb": {"effective_coordination_number": 4.85, "oxygen_bond_angstrom": 2.178, "share_of_its_oxygens_on_Si": 0.25, "share_of_its_oxygens_on_Hf": 0.75}}, "Si_O_Si_bridges": 42, "oxygens_on_one_Si": 11, "O_O_bonds": 0}, "structure_from_the_learned_potentials": {"cell_angstrom": [10.5, 10.5, 29.0], "elements": "O O O Si O Si O Si O O O Si Si O Si O Si O O Si O O O Si Si O O O Si Si O Si O Si O Si O Si O Si O O Si O Si O O O O Si O O O O O O O O O O Si O Si O Si O O O O O Si O O O O O Hf O Hf Hf Hf Hf O O O O Hf O O Hf O O Hf O O Hf O O Hf O O O Hf O O O O Hf O Hf Hf O O O Hf O Hf O Hf O Hf O O Hf O O O O O O O O O O Hf Hf O Hf O Hf O O Hf O O Hg Hg Yb O O Hg O Yb O Hg Yb O O O O O Yb", "tags": "000101100101110000010110110111000110101010011011010010101100001101010001111121112211212122222212221121112121221222111212111222212112112122122112111111111111111111", "positions_angstrom": [[5.747, 2.725, 7.597], [1.735, 3.892, 5.628], [0.318, 4.396, 7.774], [6.436, 2.863, 9.108], [6.294, 5.914, 7.457], [5.6, 3.808, 11.955], [9.483, 5.205, 10.075], [0.259, 4.372, 6.147], [9.318, 0.576, 5.366], [6.087, 6.724, 14.286], [5.131, 6.697, 5.361], [0.378, 8.702, 12.25], [10.382, 5.51, 8.85], [8.992, 3.052, 16.029], [8.843, 1.992, 6.026], [10.344, 5.91, 5.744], [7.461, 5.685, 8.559], [9.013, 8.357, 6.006], [1.593, 8.544, 7.73], [6.864, 8.236, 10.414], [6.5, 4.325, 5.406], [5.499, 8.858, 9.821], [1.75, 9.285, 12.792], [5.953, 2.95, 6.008], [1.461, 8.091, 9.335], [6.7, 7.882, 11.966], [3.918, 0.04, 8.593], [8.205, 5.928, 12.951], [9.396, 6.484, 13.954], [4.18, 8.935, 8.954], [9.634, 3.344, 5.537], [9.035, 6.769, 6.208], [1.346, 0.962, 8.399], [0.855, 4.758, 15.595], [7.753, 0.212, 14.383], [6.416, 5.857, 5.827], [0.476, 8.522, 10.545], [2.049, 9.017, 6.248], [7.145, 1.454, 9.477], [10.226, 0.905, 8.43], [7.212, 6.81, 9.684], [4.352, 7.884, 7.7], [3.193, 3.701, 6.356], [1.08, 6.525, 9.01], [6.647, 6.477, 12.814], [0.735, 9.336, 5.39], [2.961, 8.355, 9.856], [5.719, 5.45, 11.948], [9.304, 1.963, 7.596], [8.155, 0.547, 10.398], [8.743, 6.346, 7.781], [9.842, 10.011, 7.703], [10.253, 5.155, 14.402], [4.4, 3.028, 5.443], [7.914, 9.449, 10.148], [3.531, 5.275, 6.837], [5.489, 3.324, 10.338], [6.955, 3.26, 12.598], [7.236, 1.981, 5.691], [2.794, 10.474, 6.355], [9.833, 9.723, 6.103], [7.792, 6.409, 5.253], [8.858, 0.407, 13.252], [8.065, 0.975, 11.921], [3.943, 6.858, 6.463], [9.687, 0.908, 9.926], [7.516, 4.09, 8.876], [10.459, 7.274, 12.97], [2.828, 7.73, 5.65], [3.059, 2.506, 7.478], [2.815, 0.906, 7.708], [9.59, 9.603, 12.604], [9.963, 10.461, 16.635], [5.684, 5.506, 19.452], [7.532, 5.346, 17.547], [0.399, 8.029, 18.015], [0.49, 5.592, 23.317], [2.188, 5.645, 15.371], [9.238, 3.938, 17.995], [0.505, 1.604, 19.625], [2.241, 8.256, 22.212], [7.489, 5.592, 23.317], [9.39, 5.49, 19.403], [0.181, 2.436, 17.845], [7.491, 6.844, 21.733], [1.437, 3.236, 15.397], [9.239, 8.255, 22.215], [5.7, 2.798, 20.014], [7.488, 4.12, 21.929], [5.737, 3.005, 22.219], [0.489, 9.371, 21.929], [9.238, 4.444, 23.744], [7.491, 0.34, 23.323], [7.487, 1.594, 21.741], [4.427, 0.473, 17.669], [0.49, 0.339, 23.323], [5.744, 9.693, 23.744], [2.24, 4.442, 23.746], [3.258, 6.587, 16.712], [2.214, 2.733, 20.178], [7.492, 9.373, 21.926], [5.668, 0.274, 19.904], [7.573, 6.518, 19.524], [3.934, 3.086, 18.054], [5.734, 1.636, 23.695], [5.997, 8.844, 16.286], [2.238, 6.884, 23.684], [0.552, 6.814, 19.469], [5.739, 6.887, 23.687], [3.988, 5.592, 23.315], [5.804, 3.961, 17.886], [3.986, 4.119, 21.927], [9.237, 9.691, 23.747], [9.241, 1.634, 23.695], [0.028, 1.603, 15.81], [2.14, 0.425, 19.223], [5.68, 9.37, 18.404], [2.237, 1.632, 23.698], [6.808, 7.005, 16.153], [5.737, 4.446, 23.741], [3.972, 1.619, 19.488], [7.48, 2.848, 18.227], [9.329, 0.338, 19.626], [2.237, 3.002, 22.222], [0.489, 6.844, 21.732], [3.99, 6.845, 21.732], [2.242, 9.69, 23.742], [7.281, 0.111, 17.915], [9.242, 6.885, 23.689], [7.403, 7.899, 18.096], [2.238, 7.818, 20.202], [0.489, 1.592, 21.74], [4.162, 7.992, 18.133], [5.76, 8.032, 20.115], [9.237, 3.004, 22.221], [4.041, 6.758, 19.684], [3.986, 1.593, 21.74], [5.742, 8.256, 22.213], [9.24, 7.922, 20.086], [3.992, 0.339, 23.322], [3.994, 9.372, 21.928], [9.277, 2.867, 20.074], [7.467, 1.386, 19.597], [0.489, 4.119, 21.93], [0.143, 5.067, 17.012], [0.053, 4.265, 11.746], [2.346, 3.595, 12.562], [2.848, 9.825, 14.49], [5.089, 5.756, 16.686], [4.457, 0.61, 14.774], [2.093, 9.571, 17.624], [9.994, 1.409, 13.838], [9.156, 9.317, 18.146], [5.725, 2.736, 16.184], [7.765, 3.264, 14.438], [3.598, 2.094, 16.114], [8.658, 7.16, 15.223], [2.739, 8.336, 15.913], [2.526, 5.953, 18.501], [1.92, 0.73, 15.708], [4.325, 3.278, 12.792], [6.304, 0.509, 15.803]]}, "structure_after_r2SCAN": {"cell_angstrom": [10.5, 10.5, 29.0], "elements": "O O O Si O Si O Si O O O Si Si O Si O Si O O Si O O O Si Si O O O Si Si O Si O Si O Si O Si O Si O O Si O Si O O O O Si O O O O O O O O O O Si O Si O Si O O O O O Si O O O O O Hf O Hf Hf Hf Hf O O O O Hf O O Hf O O Hf O O Hf O O Hf O O O Hf O O O O Hf O Hf Hf O O O Hf O Hf O Hf O Hf O O Hf O O O O O O O O O O Hf Hf O Hf O Hf O O Hf O O Hg Hg Yb O O Hg O Yb O Hg Yb O O O O O Yb", "tags": "000101100101110000010110110111000110101010011011010010101100001101010001111121112211212122222212221121112121221222111212111222212112112122122112111111111111111111", "positions_angstrom": [[5.747, 2.725, 7.597], [1.735, 3.892, 5.628], [0.318, 4.396, 7.774], [6.423, 2.868, 9.096], [6.294, 5.914, 7.457], [5.619, 3.834, 11.856], [9.464, 5.187, 10.043], [0.259, 4.372, 6.147], [9.318, 0.576, 5.366], [6.191, 6.51, 14.063], [5.131, 6.697, 5.361], [0.516, 8.726, 12.022], [10.395, 5.508, 8.855], [9.388, 3.097, 15.643], [8.843, 1.992, 6.026], [10.344, 5.91, 5.744], [7.461, 5.685, 8.559], [9.013, 8.357, 6.006], [1.593, 8.544, 7.73], [6.899, 8.284, 10.345], [6.5, 4.325, 5.406], [5.538, 8.918, 9.778], [1.922, 9.281, 12.492], [5.953, 2.95, 6.008], [1.525, 8.037, 9.279], [6.717, 7.941, 11.903], [3.918, 0.04, 8.593], [8.32, 5.956, 12.626], [9.534, 6.494, 13.607], [4.201, 8.943, 8.943], [9.634, 3.344, 5.537], [9.035, 6.769, 6.208], [1.346, 0.962, 8.399], [1.044, 4.892, 15.216], [8.19, 0.099, 14.372], [6.416, 5.857, 5.827], [0.48, 8.578, 10.358], [2.049, 9.017, 6.248], [7.139, 1.47, 9.473], [10.226, 0.905, 8.43], [7.22, 6.851, 9.644], [4.352, 7.884, 7.7], [3.193, 3.701, 6.356], [1.151, 6.461, 9.017], [6.744, 6.446, 12.574], [0.735, 9.336, 5.39], [3.011, 8.3, 9.838], [5.789, 5.46, 11.691], [9.304, 1.963, 7.596], [8.155, 0.565, 10.371], [8.743, 6.346, 7.781], [9.842, 10.011, 7.703], [10.402, 5.182, 14.05], [4.4, 3.028, 5.443], [7.957, 9.477, 10.063], [3.531, 5.275, 6.837], [5.398, 3.283, 10.288], [7.008, 3.278, 12.404], [7.236, 1.981, 5.691], [2.794, 10.474, 6.355], [9.833, 9.723, 6.103], [7.792, 6.409, 5.253], [9.096, 0.419, 13.108], [8.076, 0.934, 11.915], [3.943, 6.858, 6.463], [9.688, 0.957, 9.926], [7.516, 4.09, 8.876], [10.602, 7.299, 12.691], [2.828, 7.73, 5.65], [3.059, 2.506, 7.478], [2.815, 0.906, 7.708], [9.764, 9.641, 12.4], [10.567, 10.5, 16.334], [5.994, 5.352, 18.994], [7.802, 5.257, 17.122], [0.9, 8.154, 17.589], [0.776, 5.453, 22.788], [2.338, 5.823, 14.94], [9.522, 3.893, 17.588], [0.68, 1.484, 19.115], [2.528, 8.117, 21.683], [7.775, 5.454, 22.788], [9.656, 5.402, 19.004], [0.539, 2.498, 17.417], [7.777, 6.706, 21.204], [1.7, 3.407, 14.968], [9.526, 8.117, 21.686], [5.92, 2.672, 19.451], [7.774, 3.982, 21.4], [6.023, 2.866, 21.69], [0.775, 9.232, 21.4], [9.524, 4.306, 23.215], [7.777, 0.201, 22.794], [7.774, 1.455, 21.212], [4.445, 0.017, 17.35], [0.776, 0.2, 22.794], [6.03, 9.554, 23.216], [2.526, 4.303, 23.218], [3.585, 6.53, 16.267], [2.514, 2.514, 19.627], [7.778, 9.234, 21.397], [5.926, 0.175, 19.346], [7.859, 6.389, 19.082], [4.263, 2.774, 17.396], [6.021, 1.498, 23.166], [6.201, 8.705, 15.9], [2.524, 6.746, 23.156], [0.803, 6.764, 19.017], [6.026, 6.748, 23.158], [4.274, 5.453, 22.786], [6.081, 3.807, 17.467], [4.272, 3.98, 21.398], [9.524, 9.552, 23.218], [9.527, 1.496, 23.166], [0.459, 1.681, 15.455], [2.329, 0.275, 18.759], [6.01, 9.138, 18.004], [2.523, 1.493, 23.169], [7.038, 6.867, 15.837], [6.023, 4.308, 23.212], [4.206, 1.504, 18.977], [7.786, 2.763, 17.768], [9.567, 0.225, 19.104], [2.524, 2.863, 21.693], [0.775, 6.705, 21.203], [4.276, 6.706, 21.203], [2.528, 9.551, 23.213], [7.537, -0.01, 17.45], [9.528, 6.746, 23.16], [7.71, 7.798, 17.664], [2.535, 7.639, 19.672], [0.775, 1.453, 21.211], [4.491, 7.787, 17.682], [6.059, 7.855, 19.621], [9.524, 2.865, 21.692], [4.331, 6.538, 19.211], [4.273, 1.454, 21.211], [6.028, 8.117, 21.684], [9.587, 7.845, 19.505], [4.278, 0.2, 22.794], [4.28, 9.233, 21.4], [9.56, 2.744, 19.565], [7.739, 1.281, 19.096], [0.776, 3.98, 21.401], [0.387, 5.188, 16.671], [-0.172, 3.835, 11.642], [2.327, 3.567, 12.247], [3.18, 9.869, 14.061], [5.308, 5.522, 16.31], [4.842, 0.675, 14.217], [2.568, 9.473, 17.258], [10.228, 1.504, 13.514], [9.472, 9.283, 17.582], [6.103, 2.647, 15.693], [7.99, 3.278, 14.179], [3.986, 2.457, 15.083], [8.814, 7.166, 14.894], [3.008, 8.402, 15.574], [2.879, 5.778, 17.963], [2.343, 0.959, 15.077], [4.365, 3.432, 12.86], [6.521, 0.39, 15.458]]}, "run_times": ["melt and quench of 2 cells with the learned potential PET-MAD, 64 runs (162 atoms): 2,066 to 5,110 s each on 4 vCPUs (AMD EPYC, Intel Xeon).", "r²SCAN relaxation in VASP, 114 runs (162 atoms): 1,235 to 19,064 s each on 16 vCPUs (AMD EPYC, Intel Xeon).", "HSE06 single point in VASP, 3 runs (162 atoms): 1,603 to 1,974 s each on 16 vCPUs (AMD EPYC)."]}